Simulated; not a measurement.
{"formula": "Pt8In2As", "space_group": "P4/mmm", "property": "Raman spectrum", "method": {"name": "harmonic modes at Γ, from force constants by perturbation theory in r²SCAN", "program": "The DFT code, with our own scripts for the modes and their symmetries", "known_error": "In our tests on 8 metals, half of 23 measured Raman lines were met within 2.1%, but three were 13 to 15% off."}, "notes": ["The lines' areas aren't calculated.", "The k-points can move a metal's low modes far: in our tests a denser mesh raised one by half in one metal, and made a large imaginary one real in another.", "The values leave out spin–orbit coupling."], "caution": "Some of these results are doubtful; see the notes after them.", "values": {"lines_allowed_by_symmetry": 8, "strongest_line_cm-1": null, "strongest_line_percent_of_area": null, "strongest_line_efficiency_1e-9_per_cm_per_sr": null, "total_efficiency_1e-9_per_cm_per_sr": null, "lines": [{"frequency_cm-1": 49, "symmetry": "Eg", "kinetic_energy_and_motion": "Pt 87%"}, {"frequency_cm-1": 87, "symmetry": "Eg", "kinetic_energy_and_motion": "Pt 88%"}, {"frequency_cm-1": 97, "symmetry": "A1g", "kinetic_energy_and_motion": "Pt 96%"}, {"frequency_cm-1": 104, "symmetry": "B1g", "kinetic_energy_and_motion": "Pt 100%"}, {"frequency_cm-1": 122, "symmetry": "A1g", "kinetic_energy_and_motion": "Pt 71%, In 29%"}, {"frequency_cm-1": 138, "symmetry": "Eg", "kinetic_energy_and_motion": "Pt 52%, In 48%"}, {"frequency_cm-1": 166, "symmetry": "A1g", "kinetic_energy_and_motion": "In 66%, Pt 34%"}, {"frequency_cm-1": 168, "symmetry": "Eg", "kinetic_energy_and_motion": "Pt 72%, In 28%"}], "optical_modes_by_where_symmetry_allows_them": {"Raman": "3A1g + B1g + 4Eg", "infrared": "4A2u + 6Eu", "neither Raman nor infrared": "2B2u"}}, "structure": {"cell": {"a": 4.008, "c": 11.182}, "sites": [["Pt", "2e", 0, 0.5, 0.5], ["Pt", "2g", 0, 0, 0.3206], ["Pt", "4i", 0, 0.5, 0.1373], ["In", "2h", 0.5, 0.5, 0.3194], ["As", "1a", 0, 0, 0]], "relaxed_in": "r²SCAN", "starting_structure": "a calculated one from the Materials Project"}, "ground_state": {"method": "r²SCAN", "program": "dft", "energy_above_hull_meV_per_atom": 0, "magnetic_order": "none"}, "notes_on_the_results": {"notes": ["In r²SCAN the crystal has no gap, so any laser would be in resonance.", "A separate calculation of its harmonic spectrum, by frozen waves, found no imaginary mode at its own wavevectors."]}, "run_times": {"this_property": ["r²SCAN DFPT Γ-point phonons with their ground state (11 atoms, 486 k-points): 16 min on 16 vCPUs (AMD EPYC)."]}}